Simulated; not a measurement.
{"stack": "amorphous ZrO₂ between TiN(001) electrodes with 5.2 more O per nm²", "model": "The clean cell has 298 atoms and an area of 116 Å², with sides of 10.8 and 10.8 Å. It repeats the electrode and the oxide with no vacuum, so it's a shorted capacitor with two interfaces, whose outer planes of metal are 19.7 Å apart. The electrode is 5 atomic planes of rock-salt TiN(001). It has r²SCAN's lattice. The oxide has 6 O atoms beyond its formula for each interface. So thin a glass lies partly in layers along the electrodes. The learned potential PET-MAD melted the oxide and cooled it over 19 ps to its bulk's density, with springs that kept the electrode whole and the layers from mixing. r²SCAN took the lowest of 3 such stacks, tried 28 local disturbances on it (none of the last round lowered it by over 0.06 eV), and relaxed its atoms and period. It is one model, and a real interface has many structures. A barrier comes from a straight line through the oxide's inner potentials, extended towards the metal, though in a glass they can bend. ", "method": "Plane-wave PAW DFT, with waves that fade out about a cutoff of 510 eV and end at 561, a shifted 2×2×1 k-mesh and 0.2 eV of Gaussian smearing, extrapolated to none. The meta-GGA r²SCAN relaxed all the atoms. The screened hybrid HSE06, the meta-GGA LAK and the GGA PBEsol are single points on its structures. Each functional's last run had a search for lower electronic states, and a free spin unless a note says otherwise. A hybrid gives the oxide the widest gap of these, and is the least suited to the metal. The edges of amorphous ZrO₂ are the mean highest filled and lowest empty levels of 6 bulk cells of about 110 atoms. They lie in its bands' tails, lack spin–orbit coupling, and in HSE06 scatter by 0.11 and 0.05 eV. Learned potentials quenched those cells, which were picked from more for a low energy and a wide gap, and DFT relaxed them. The edges are lined up by the potential at the oxide's inner atoms, and followed along its slope to 2 Å from the metal's outer plane.", "known_errors": "Against 10 measured barriers for electrons, in stacks with stoichiometric interfaces, HSE06 was 1.34 eV off on average (42% of their size), mostly too low. That failed our check, as it did no better between like cases than predicting no change. Against 8 measured barriers for electrons, in stacks with oxidised interfaces, HSE06 was 0.80 eV off on average (25% of their size), mostly too low. That failed our check, as it did no better between like cases than predicting no change. A defect's shift of the barrier had the measured sign in 9 of 9 cases in HSE06, as a median over sites, though 7 of those medians were under 0.1 eV. No formation energy or size of a shift was checked.", "barriers_from_the_fermi_level_eV": {"interface 1": {"electrons": {"HSE06": 2.13, "LAK": 1.77, "r²SCAN": 1.78, "PBEsol": 1.55}, "holes": {"HSE06": 2.93, "LAK": 2.32, "r²SCAN": 2.21, "PBEsol": 1.93}}, "interface 2": {"electrons": {"HSE06": 1.95, "LAK": 1.61, "r²SCAN": 1.62, "PBEsol": 1.4}, "holes": {"HSE06": 3.11, "LAK": 2.48, "r²SCAN": 2.38, "PBEsol": 2.09}}}, "rise_of_an_electron's_energy_towards_interface_2_eV_per_nm": {"HSE06": {"amorphous ZrO₂": -0.11}, "LAK": {"amorphous ZrO₂": -0.1}, "r²SCAN": {"amorphous ZrO₂": -0.1}, "PBEsol": {"amorphous ZrO₂": -0.1}}, "bader_electrons_gained_by_the_electrode_per_nm2_of_interface": {"HSE06": -5.67, "LAK": -5.61, "r²SCAN": -5.47, "PBEsol": -5.18}, "states_at_the_fermi_level_per_eV_and_oxide_atom_by_distance_from_interface_1": {"HSE06": {"2 Å": 0.011, "5 Å": 0.0, "7 Å": 0.0, "10 Å": 0.0, "12 Å": 0.0, "15 Å": 0.0, "17 Å": 0.01}, "LAK": {"2 Å": 0.021, "5 Å": 0.001, "7 Å": 0.0, "10 Å": 0.0, "12 Å": 0.0, "15 Å": 0.001, "17 Å": 0.023}, "r²SCAN": {"2 Å": 0.022, "5 Å": 0.001, "7 Å": 0.0, "10 Å": 0.0, "12 Å": 0.0, "15 Å": 0.001, "17 Å": 0.024}, "PBEsol": {"2 Å": 0.028, "5 Å": 0.001, "7 Å": 0.0, "10 Å": 0.0, "12 Å": 0.0, "15 Å": 0.002, "17 Å": 0.03}}, "bonds_from_the_electrode_to_the_oxide_in_r²SCAN": {"interface 1": {"N–Zr": {"per_nm2": 1.7, "mean_angstrom": 2.61}, "Ti–O": {"per_nm2": 13.7, "mean_angstrom": 1.88}}, "interface 2": {"N–Zr": {"per_nm2": 1.7, "mean_angstrom": 2.74}, "Ti–O": {"per_nm2": 12.9, "mean_angstrom": 1.9}}}, "structure_in_r²SCAN": {"lattice_angstrom": [[10.79, 0.0, 0.0], [0.0, 10.79, 0.0], [-0.347, -0.459, 28.3]], "atoms_angstrom": ["N 8.77 8.72 0.14", "N 9.61 4.56 0.15", "N 7.11 6.23 0.14", "N 4.59 7.89 0.24", "Ti 9.18 6.66 -0.12", "Ti 6.69 8.28 0.03", "N 10.40 0.42 0.10", "N 7.93 2.07 0.11", "N 5.46 3.75 0.15", "N 2.93 5.46 0.12", "N 0.46 7.15 0.10", "Ti 10.03 2.53 -0.13", "Ti 7.51 4.15 -0.18", "Ti 5.04 5.85 0.03", "Ti 2.50 7.53 0.05", "N 6.26 -0.41 0.11", "N 3.77 1.27 0.22", "N 1.29 2.94 0.14", "Ti 8.32 -0.01 -0.17", "Ti 5.84 1.70 -0.01", "Ti 3.33 3.35 -0.03", "Ti 0.88 5.00 -0.13", "N 2.13 -1.26 0.26", "Ti 4.19 -0.85 0.17", "Ti 1.79 0.79 -0.33", "Ti 0.11 -1.52 -0.53", "N 9.18 6.66 2.16", "N 6.70 8.31 2.18", "Ti 8.80 8.75 2.19", "N 10.01 2.50 2.15", "N 7.53 4.16 2.18", "N 5.03 5.82 2.18", "N 2.52 7.49 2.18", "Ti 9.60 4.58 2.19", "Ti 7.13 6.23 2.24", "Ti 4.61 7.88 2.26", "N 8.35 0.02 2.16", "N 5.86 1.68 2.16", "N 3.36 3.35 2.15", "N 0.87 5.01 2.15", "Ti 10.43 0.41 2.17", "Ti 7.96 2.10 2.20", "Ti 5.46 3.75 2.22", "Ti 2.92 5.40 2.23", "Ti 0.43 7.11 2.20", "N 4.19 -0.81 2.23", "N 1.70 0.85 2.19", "Ti 6.30 -0.39 2.24", "Ti 3.74 1.29 2.23", "Ti 1.27 2.90 2.21", "N 0.04 -1.63 2.23", "Ti 2.07 -1.20 2.26", "N 8.76 8.73 4.32", "N 9.59 4.58 4.31", "N 7.11 6.24 4.33", "N 4.61 7.90 4.35", "Ti 9.18 6.66 4.30", "Ti 6.70 8.32 4.29", "N 10.42 0.43 4.31", "N 7.93 2.09 4.30", "N 5.44 3.75 4.32", "N 2.94 5.41 4.33", "N 0.45 7.08 4.33", "Ti 10.01 2.50 4.30", "Ti 7.53 4.16 4.33", "Ti 5.02 5.83 4.31", "Ti 2.52 7.49 4.34", "N 6.28 -0.40 4.33", "N 3.78 1.26 4.34", "N 1.29 2.93 4.32", "Ti 8.35 0.02 4.32", "Ti 5.86 1.68 4.30", "Ti 3.36 3.34 4.32", "Ti 0.87 5.01 4.32", "N 2.12 -1.22 4.37", "Ti 4.20 -0.81 4.31", "Ti 1.70 0.85 4.37", "Ti 0.04 -1.64 4.37", "N 9.16 6.66 6.46", "N 6.69 8.31 6.47", "Ti 8.72 8.72 6.43", "N 10.01 2.51 6.44", "N 7.51 4.16 6.46", "N 5.03 5.82 6.46", "N 2.53 7.49 6.49", "Ti 9.60 4.58 6.44", "Ti 7.12 6.25 6.44", "Ti 4.66 7.92 6.46", "N 8.34 0.02 6.44", "N 5.86 1.68 6.45", "N 3.36 3.34 6.48", "N 0.87 5.00 6.48", "Ti 10.42 0.45 6.43", "Ti 7.94 2.09 6.40", "Ti 5.43 3.75 6.40", "Ti 2.94 5.43 6.42", "Ti 0.41 7.06 6.45", "N 4.20 -0.82 6.46", "N 1.71 0.85 6.49", "Ti 6.24 -0.41 6.44", "Ti 3.80 1.24 6.46", "Ti 1.28 2.93 6.42", "N 0.05 -1.64 6.48", "Ti 2.17 -1.22 6.46", "N 8.76 8.77 8.46", "N 9.59 4.55 8.45", "N 7.11 6.18 8.51", "N 4.62 7.87 8.45", "Ti 9.07 6.68 9.03", "Ti 6.73 8.30 9.05", "N 10.39 0.45 8.45", "N 7.94 2.08 8.48", "N 5.42 3.76 8.48", "N 2.95 5.43 8.51", "N 0.41 7.06 8.54", "Ti 10.00 2.50 8.83", "Ti 7.55 4.10 8.64", "Ti 5.02 5.80 8.75", "Ti 2.57 7.48 8.69", "N 6.26 -0.36 8.46", "N 3.81 1.27 8.50", "N 1.27 2.92 8.59", "Ti 8.33 0.06 8.67", "Ti 5.81 1.73 8.78", "Ti 3.39 3.36 8.71", "Ti 0.84 5.03 8.74", "N 2.17 -1.21 8.64", "Ti 4.42 -0.87 9.11", "Ti 1.71 0.85 8.67", "Ti -0.02 -1.65 8.63", "O 4.44 10.29 19.01", "O 3.75 8.66 12.72", "Zr 0.39 8.27 14.16", "Zr 3.80 1.75 25.17", "Zr 3.39 17.14 17.55", "Zr 0.29 4.04 22.41", "O 1.47 5.14 23.79", "O -1.54 13.40 16.00", "O 6.70 5.11 23.74", "Zr -2.75 6.59 17.76", "Zr 10.84 6.53 19.97", "O 2.72 -1.00 21.99", "O 4.01 10.81 13.94", "O 0.26 1.47 14.64", "O 10.02 5.59 21.65", "O 7.73 2.40 23.50", "Zr 2.72 5.16 25.58", "Zr -0.19 5.74 12.25", "O 4.02 4.81 18.73", "Zr 7.28 5.68 11.54", "O 8.69 16.06 13.04", "Zr -0.25 6.43 25.28", "O 4.88 2.87 24.07", "O 3.87 -0.28 10.85", "O 6.93 -0.14 18.47", "Zr 5.47 14.49 17.64", "O 4.62 5.61 26.45", "O 1.42 5.92 18.41", "O 6.62 9.94 23.98", "O -1.57 5.28 19.19", "O 2.12 6.68 15.95", "Zr 7.38 8.03 14.43", "O 6.16 1.02 12.86", "O 13.15 0.41 19.94", "O 9.63 10.35 19.03", "O -1.48 5.89 10.66", "O 5.64 8.99 10.44", "O -1.28 2.88 21.23", "O 3.94 6.63 14.27", "Zr 4.62 2.77 12.25", "Zr -2.62 3.74 19.97", "Zr 8.38 11.84 17.63", "Zr 5.01 9.57 22.67", "O 2.42 12.30 15.98", "Zr 3.89 6.69 12.11", "O 2.57 1.97 12.70", "Zr 5.93 11.70 20.17", "O -4.17 14.57 15.79", "O 4.42 7.62 19.05", "O 9.74 0.04 16.45", "O 7.76 -0.71 26.33", "O 4.28 4.92 16.25", "Zr 2.64 11.90 22.00", "O 4.55 5.33 21.36", "O 1.89 2.65 18.49", "O 15.45 11.44 21.82", "Zr 11.20 12.00 19.71", "O 1.65 7.65 21.02", "O 1.29 2.58 21.10", "O -3.49 9.06 12.52", "Zr 8.60 9.19 24.49", "O 1.99 7.10 26.21", "O 3.95 -0.21 24.37", "O 1.04 4.20 16.01", "Zr -5.44 5.01 14.43", "O -0.83 2.24 18.43", "Zr 0.49 8.95 22.33", "O 6.01 -4.08 12.84", "O 7.23 3.64 26.35", "O -0.67 -3.06 12.45", "Zr 2.91 3.67 20.01", "O 3.29 3.26 10.58", "Zr 2.01 -1.17 11.14", "Zr 5.65 9.81 25.79", "O 7.62 3.90 10.50", "Zr 0.04 9.45 17.61", "O 6.44 13.54 20.98", "Zr 3.83 8.72 14.95", "O 7.80 7.64 10.45", "O 4.83 12.79 16.82", "O -7.12 4.70 12.91", "Zr 3.03 9.06 20.03", "O 7.14 7.97 19.12", "O -0.80 -3.15 23.56", "O 9.96 7.43 18.24", "O 11.89 0.44 17.80", "O 3.76 -1.38 26.62", "Zr -2.42 4.22 14.93", "Zr 2.87 6.35 22.34", "Zr 2.08 5.24 14.34", "Zr 2.04 11.43 14.18", "O 6.58 5.41 18.57", "O 0.86 4.06 12.98", "Zr 11.32 2.33 16.62", "O 4.52 10.29 16.46", "Zr 0.46 11.85 24.97", "O 2.68 7.67 10.54", "Zr 5.40 11.85 15.12", "O 10.80 9.28 10.47", "O 9.82 2.18 26.30", "Zr -1.65 9.47 11.87", "O 4.59 7.73 16.58", "Zr 8.63 3.33 24.94", "O 6.20 -6.73 12.61", "O 1.73 -5.69 21.09", "O 4.36 7.84 21.60", "O 7.35 8.22 16.54", "Zr 5.57 3.79 22.44", "O 12.91 1.81 23.84", "O 10.40 13.30 23.68", "O 0.84 9.94 26.53", "Zr 8.26 6.22 22.76", "O 8.00 0.71 20.76", "O 9.15 5.40 16.48", "O -1.55 9.31 14.14", "O -1.36 11.09 24.43", "Zr 0.24 6.15 16.70", "O 9.53 4.95 24.05", "Zr 8.20 9.37 20.51", "Zr 9.04 11.93 22.50", "O 9.96 8.27 26.02", "O 5.15 5.87 10.56", "O -0.79 8.22 20.76", "Zr 2.45 9.03 25.07", "O 10.61 8.12 16.06", "Zr 5.67 9.04 17.79", "O -3.27 7.40 24.31", "Zr 1.34 13.67 11.30", "O 11.00 0.24 21.60", "O 7.33 0.77 15.72", "O 1.05 -0.69 24.03", "O 8.13 10.88 10.49", "Zr 3.28 11.77 17.90", "Zr 9.10 0.88 14.56", "O 7.22 5.11 21.24", "Zr 5.42 9.91 12.33", "O 4.44 2.25 19.19", "O -3.70 6.07 15.01", "O -3.51 7.59 21.62", "O 5.80 9.19 14.42", "O 19.69 -1.04 22.46", "Zr 5.89 6.69 20.43", "Zr 5.70 6.53 24.93", "O 12.71 7.76 23.58", "Zr 7.88 1.99 11.64", "O 2.01 1.14 26.33", "O 8.34 13.40 13.54", "O 6.21 9.76 20.99", "O 1.07 9.95 12.86", "O 0.09 6.14 14.47", "O 3.98 5.70 23.99", "O 1.79 8.74 18.50", "O 4.70 2.79 14.28", "O 1.78 6.70 12.86", "O 7.21 13.45 18.45", "O 6.18 7.88 26.49", "O 1.52 11.64 10.50", "O 5.89 1.93 10.60", "O 10.02 2.53 10.66", "O 1.95 -1.34 15.14", "O 0.95 4.88 10.57", "O -1.55 11.37 12.55", "O 4.65 8.23 24.40", "O 8.96 5.91 26.41", "O 0.69 4.78 26.32", "O 14.48 13.74 21.69", "O 5.33 1.01 26.41", "O 3.17 3.35 26.36"]}, "run_times": ["relaxation with r²SCAN (298 atoms): 122 s on 16 vCPUs (AMD EPYC).", "single point with r²SCAN (298 atoms): 567 s on 32 vCPUs (AMD EPYC).", "single point with HSE06 (298 atoms): 178 s on one H200.", "single point with LAK (298 atoms): 547 s on 32 vCPUs (AMD EPYC).", "single point with PBEsol (298 atoms): 448 s on 32 vCPUs (AMD EPYC)."]}